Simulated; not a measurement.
{"formula": "SrGa2P2", "space_group": "P2/m", "property": "relaxed structure and formation energy", "method": {"name": "r²SCAN", "program": "dft", "known_error": "On compounds other than oxides and halides in our tests, it missed measured formation enthalpies by 0.06 eV per atom and volumes by 1.6% on average. Its competing phases and elements may have used any of our builds. Put on one zero, their energies agreed within 0.13 meV per atom in nine of ten, but about one magnetic run in fifty ended in another state."}, "notes": ["A learned potential took the relaxation's first steps, and DFT finished it. No distortion of lower symmetry was looked for, except any that an order of spins or orbitals brings, so the crystal may be unstable against one.", "The hull is built from a list of measured and predicted phases of these elements, in the same method. Most of those were relaxed by a learned potential and then loosely by DFT, which in a few left the potential's cell as it was.", "A label such as Sr1 counts that element's sites, in the structure's order."], "structure": {"cell": {"a": 9.408, "b": 3.916, "c": 12.215, "beta": 96.23}, "sites": [["Sr", "1a", 0, 0, 0], ["Sr", "1g", 0.5, 0, 0.5], ["Sr", "2n", 0.1963, 0.5, 0.2786], ["Ga", "2m", 0.111, 0, 0.5659], ["Ga", "2m", 0.3975, 0, 0.0548], ["Ga", "2n", 0.1986, 0.5, 0.8269], ["Ga", "2n", 0.3998, 0.5, 0.7217], ["P", "2m", 0.0586, 0, 0.759], ["P", "2m", 0.4468, 0, 0.2538], ["P", "2n", 0.244, 0.5, 0.0246], ["P", "2n", 0.2609, 0.5, 0.5396]], "relaxed_in": "r²SCAN", "before_relaxation": {"source": "a calculated one from the Open Quantum Materials Database", "space_group": "P2/m", "cell": {"a": 9.467, "b": 3.941, "c": 12.256, "beta": 96.12}, "sites": [["Sr", "1a", 0, 0, 0], ["Sr", "1g", 0.5, 0, 0.5], ["Sr", "2n", 0.1949, 0.5, 0.2797], ["Ga", "2m", 0.1124, 0, 0.5652], ["Ga", "2m", 0.3963, 0, 0.0549], ["Ga", "2n", 0.1981, 0.5, 0.8268], ["Ga", "2n", 0.4014, 0.5, 0.7213], ["P", "2m", 0.0579, 0, 0.7587], ["P", "2m", 0.4442, 0, 0.2548], ["P", "2n", 0.242, 0.5, 0.0259], ["P", "2n", 0.2626, 0.5, 0.5381]]}}, "values": {"formation_energy_eV_per_atom": -0.803, "energy_above_hull_meV_per_atom": 0, "cohesive_energy_eV_per_atom": 3.65, "band_gap_eV": 0.74, "gap_is_direct": false, "least_direct_gap_eV": 0.94, "density_g_per_cm3": 4.29, "volume_Å3_per_atom": 22.37, "magnetic_order": "none", "dimensions_of_bonding": 3, "is_polar": false, "nearest_neighbours_Å": {"Ga–Ga": 2.4, "Ga–P": 2.41, "Sr–P": 2.99}, "neighbours": {"Sr1 and Sr2": "6 P at 2.99 to 3.06 Å [SrP₆ octahedron, angles 80 to 100°]", "Sr3": "6 P (2 at 3.09, 2 at 3.10 and 2 at 3.18 Å) [SrP₆ octahedron, angles 73 to 102°]", "Ga1, Ga2, Ga3 and Ga4": "3 P at 2.41 to 2.46 Å and 1 Ga at 2.40 to 2.49 Å [GaP₃, with angles of 101 to 112°]", "P1 and P4": "3 Ga at 2.45 to 2.46 Å and 3 Sr at 3.05 to 3.18 Å", "P2 and P3": "3 Ga at 2.41 to 2.44 Å and 3 Sr at 2.99 to 3.18 Å"}, "shortest_distances_of_other_pairs_Å": {"Sr–Ga": 3.55, "Sr–Sr": 3.92}, "lowest_mixture_of_other_formulas": [{"formula": "Sr3Ga2P4", "space_group": "C2/c", "share_of_atoms": 0.514, "formation_energy_eV_per_atom": -1.054, "structure_is_from": "the Materials Project"}, {"formula": "GaP", "space_group": "F-43m", "share_of_atoms": 0.343, "formation_energy_eV_per_atom": -0.526, "structure_is_from": "the Materials Project"}, {"formula": "SrGa4", "space_group": "I4/mmm", "share_of_atoms": 0.143, "formation_energy_eV_per_atom": -0.479, "structure_is_from": "the Materials Project"}], "energy_above_that_mixture_meV_per_atom": -12}, "notes_on_the_results": {"notes": ["Through their 6 P, Sr1 and Sr2 each share edges with 6 Sr and 6 Ga, and corners with 6 Ga. Through its 6 P, Sr3 shares edges with 6 Sr and 4 Ga, and corners with 10 Ga. Through its 3 P, Ga1 shares an edge with 1 Sr, and corners with 7 Sr and 6 Ga (Ga–P–Ga 98 to 106°). Through their 3 P, Ga2 to Ga4 each share edges with 3 Sr, and corners with 3 Sr and 6 Ga (Ga–P–Ga 98 to 107°).", "The formation energy is relative to fcc Sr (ferromagnetic in r²SCAN, unlike the real metal; the moments lower that metal by about 8 meV per Sr atom), α-Ga and black P (measured enthalpies usually start from red P or else from white P, which lies higher).", "Another structure of this formula, one built by analogy with a form of CaGa₂P₂, in space group P6_3/mmc, lies 12 meV per atom above the crystal.", "The relaxed crystal is itself among the listed phases, one built by analogy with a form of SrGa₂As₂.", "No moments survive from a start with parallel spins.", "The band gap is indirect, from the zone-boundary point k = (0.5, 0, −0.5) to Γ. The least direct gap lies at the zone-boundary point k = (0.5, 0, −0.5). Here k is in the reciprocal axes of the conventional cell.", "At its size, the gap in r²SCAN is typically 20 to 40% too narrow, by our tests, and can be under half the real one."]}, "run_times": {"relaxation_and_ground_state": ["The learned potential PET-MAD, first guess at the structure, which DFT may not use (20 atoms): 11 s on 4 vCPUs (Intel Xeon).", "r²SCAN single point (20 atoms, 24 k-points, spin-polarised): 20 s on 4 vCPUs (AMD EPYC).", "r²SCAN single point (20 atoms, 84 k-points): 8 s on 16 vCPUs (AMD EPYC).", "r²SCAN relaxation (20 atoms, 48 k-points, 5 steps): 16 s on 16 vCPUs (AMD EPYC).", "r²SCAN single point with band energies, 2 runs (20 atoms, 60 k-points): 13 s (bands at 35 k-points) and 24 s (bands at 117 k-points) on 16 vCPUs (AMD EPYC).", "Together these used 18 vCPU-minutes."]}}